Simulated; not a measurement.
{"formula": "AlCrF6", "space_group": "R-3", "property": "effective masses", "method": {"name": "r²SCAN+U without spin–orbit coupling or phonons, as the bare bands' conductivity masses, averaged over each edge's carriers at 300 K", "program": "The DFT code and BoltzTraP2 26.3.1"}, "notes": ["A carrier's mass is the harmonic mean over directions.", "The distance to the next band is the least at one k-point, among the states within 0.1 eV of the edge.", "A density-of-states mass is that of one band with both spins which would hold as many carriers.", "The moments are held in their order, which a real crystal may have lost at 300 K. Another order, even of nearly the same energy, can halve or double a heavy mass.", "These masses can depend strongly on the U, and with the same U two codes differed by a quarter in one of our tests. Real carriers in such a crystal may hop as small polarons, which are left out.", "Coordinates of k are in the reciprocal axes of the conventional cell.", "The remaining notes are on the crystal's structure and ground state.", "In our tests on five chlorides and bromides, the gap in r²SCAN with a U was up to 1.5 eV too narrow. We have tested no fluoride, whose gap may be several eV too narrow.", "r²SCAN+U can choose the wrong magnetic order, or give one to a crystal that really has none."], "caution": "Some of these results are doubtful; see the notes after them.", "structure": {"cell": {"a": 4.907, "c": 12.886}, "sites": [["Al", "3a", 0, 0, 0], ["Cr", "3b", 0, 0, 0.5], ["F", "18f", 0.0106, 0.3953, 0.7475]], "relaxed_in": "r²SCAN+U (U = 1 eV on Cr)", "starting_structure": "a calculated one from the Alexandria database"}, "values": {"electron_mass_mₑ": 5.1, "electron_masses_by_direction_mₑ": {"in the ab plane": 6.3, "along c": 3.7}, "electron_density_of_states_mass_mₑ": 6.0, "effective_density_of_conduction_states_at_300_K_per_cm3": 3.7e+20, "conduction_bottom_at": "zone-boundary point k = (0, 0.5, 1)", "distance_to_the_next_conduction_band_of_its_spin_eV": 0.17, "distance_to_the_conduction_bottom_of_the_other_spin_eV": 1.04, "hole_mass_mₑ": 6.2, "hole_masses_by_direction_mₑ": {"in the ab plane": 6.8, "along c": 5.3}, "hole_density_of_states_mass_mₑ": 7.6, "effective_density_of_valence_states_at_300_K_per_cm3": 5.2e+20, "valence_top_at": "zone-boundary point k = (0, 0.5, 1)", "distance_to_the_next_valence_band_of_its_spin_eV": 0.07, "distance_to_the_valence_top_of_the_other_spin_eV": 2.08}, "ground_state": {"method": "r²SCAN+U", "program": "dft", "energy_above_hull_meV_per_atom": 6, "magnetic_order": "ferromagnetic", "kind_of_order_is_decided_in_this_method": false}, "notes_on_the_results": {"notes": ["The remaining notes are on the crystal's structure and ground state.", "The magnetic order is undecided, since the lowest states are too close to rank with confidence.", "The gap depends on the order: in r²SCAN+U and on the same k-points, another state, with opposed spins and no net moment, has a gap that is 0.16 eV wider."], "on_the_method": {"known_error": "We have no test on magnets or on bands as narrow as its electrons' and holes', whose masses depend strongly on the functional and the U, and whose real carriers often hop as small polarons."}}, "run_times": {"this_property": ["r²SCAN+U single point with band energies, 4 runs (8 atoms, 8×8×8 k-mesh, spin-polarised): from 8 s (bands at 125 k-points) to 16 s (bands at 320 k-points) on 16 vCPUs (AMD EPYC), summing to 46 s.", "BoltzTraP2, band interpolation and Boltzmann transport (8 atoms, 5 bands, 375 irreducible k-points): 8 s on 4 vCPUs (AMD EPYC).", "Together these used 13 vCPU-minutes."]}}